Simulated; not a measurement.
{"formula": "GaAlTe3", "space_group": "Cc", "property": "point defect", "of": {"defect": "Si on Ga's site"}, "method": {"name": "HSE06 supercell at one k-point, with the atoms held where r²SCAN+rVV10 left them after a search in PBEsol, and corrected for its size", "program": "VASP 6.6.1, with our DFT code for the band gap and the permittivities, and pydefect 0.10.1 for the correction"}, "notes": ["Charges from +1 to −1 were calculated, in a supercell of 50 atoms whose images lie 11.7 Å apart. There, at one mean-value k-point, away from Γ, VASP relaxed twelve defect structures with PBEsol, and then, with r²SCAN+rVV10, the best at each charge that the defect held. A relaxation stops, often at its first step in the second functional, once it is predicted to gain under 4 meV more in the first or 8 meV in the second, and that gain is counted. One that runs out of steps may have up to 50 meV left. The size correction (after Kumagai and Oba) uses a static permittivity of 10.7 to 13.4 by axis.", "Only the nearest neighbours are listed, so longer bonds may be left out.", "The remaining notes are on the crystal's structure and ground state.", "Without spin–orbit coupling, a narrow gap in r²SCAN+rVV10 of a compound of Sb, Te, Hg or Tl can be too wide as well as too narrow.", "With spin–orbit coupling a gap in r²SCAN+rVV10 is usually too narrow, so it needn't be nearer the real one than the gap without."], "structure": {"cell": {"a": 7.243, "b": 12.686, "c": 7.218, "beta": 108.55}, "sites": [["Ga", "4a", 0, 0.2505, 0], ["Al", "4a", 0.0284, 0.0866, 0.5042], ["Te", "4a", 0.3623, 0.4225, 0.6183], ["Te", "4a", 0.3894, 0.2375, 0.1119], ["Te", "4a", 0.3994, 0.083, 0.6456]], "relaxed_in": "r²SCAN+rVV10", "starting_structure": "a calculated one, made by putting other elements into a structure from the Materials Project or the Crystallography Open Database and relaxing it with the learned potential PET-OMat"}, "values": {"host_band_gap_eV": 1.4, "stable_charges": [1, -1], "transition_levels": [{"charges": "+1/-1", "above_valence_band_eV": 1.11, "below_conduction_band_eV": 0.29}]}, "ground_state": {"method": "r²SCAN+rVV10", "program": "our DFT code", "energy_above_hull_meV_per_atom": 2, "magnetic_order": "none"}, "notes_on_the_results": {"notes": ["VASP then ran HSE06 on three of the defect's structures and on the perfect cell, with the atoms held. Those are the states that were stable in r²SCAN or might become so, and the hybrid hasn't tested any other charge. The valence-band top is the perfect cell's highest level, moved by r²SCAN's step from its k-point to the true top, and the gap of 1.4 eV is HSE06's by our DFT code. These values leave out spin–orbit coupling, which narrows the ground state's gap by 0.15 eV.", "As the Fermi level rises through the gap, the defect's charge goes from +1 to −1. (+1/−1) lies 1.11 eV above the valence-band top and 0.29 eV below the conduction-band bottom. It takes more than one electron at once (negative U), and there the charge 0 lies 0.11 eV higher.", "Counting from the valence-band top, the study from r²SCAN+rVV10's energies, in the same gap, has (+1/−1) at 1.06 eV.", "At a charge of +1, it has 4 Te at 2.48 to 2.60 Å, where Ga had 4 Te at 2.57 to 2.68 Å. At a charge of −1, it has 3 Te at 2.56 to 2.66 Å and 1 Al at 2.77 Å, where Ga had 4 Te at 2.57 to 2.68 Å (of which 1 Te is now 4.29 Å away), and lies 1.7 Å off the site."], "on_the_method": {"known_error": "Twenty donors' levels were 0.13 eV from measured ones on average, but the eight deeper than 0.1 eV were 0.3 off and the worst 1.2."}}, "run_times": {"this_property": ["Our DFT code, r²SCAN single point, 2 runs (10 atoms): 13 s (36 k-points) and 28 s (5×5×5 k-mesh) on 4 vCPUs.", "Our DFT code, r²SCAN single point with band energies (10 atoms, 36 k-points, bands at 79 k-points): 13 s on 16 vCPUs (AMD EPYC).", "Our DFT code, r²SCAN single point with band energies, 3 runs (10 atoms, 36 k-points): from 18 s (bands at 10 k-points) to 29 s (bands at 45 k-points) on 4 vCPUs (AMD EPYC), summing to 69 s.", "Our DFT code, HSE06 single point with band energies (10 atoms, 60 k-points, bands at 4 k-points): 3.8 min on 16 vCPUs (Intel Xeon).", "Our DFT code, r²SCAN single point with band energies (10 atoms, 4×4×4 k-mesh, bands at 4 k-points): 19 s on 4 vCPUs (Intel Xeon).", "Our DFT code, r²SCAN DFPT Γ-point phonons, permittivity and Born charges with their ground state (10 atoms, 80 k-points, 7×7×7 k-mesh for the density and further k-points of its own for the field's response): 6.0 min on 16 vCPUs (Intel Xeon).", "pydefect, finite-size charge corrections, 19 runs: 2 to 3 s each on 4 vCPUs (AMD EPYC), summing to 40 s.", "Its runs, timed or not, include those on the perfect crystal, and the semilocal search for the defect's structures."]}}